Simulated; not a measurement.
{"formula": "Li4CoF6", "space_group": "Cmcm", "property": "Bader charges", "method": {"name": "r²SCAN+U (U = 2.3 eV on Co), with Bader's analysis of the density", "program": "our DFT code", "known_error": "In our tests on over 100 crystals, our DFT code's and VASP's mean charges of an element differed by 0.01 e in the median, and by about 0.3 e at most, in perchlorates, where our DFT code's match a calculation with all the electrons."}, "notes": ["Sites are numbered by element in the order of the structure's list, and are given only where an element's atoms differ by 0.05 e or more.", "A Bader charge is not an oxidation state: in a salt it's usually smaller, and in an alloy it also counts how the atoms share the space.", "Our own script averages the atoms' charges, and gives any maximum of the density on a bond between two like atoms of a non-metal or metalloid to those atoms.", "The remaining notes are on the crystal's structure and ground state.", "In our tests on five chlorides and bromides, the gap in r²SCAN with a U was up to 1.5 eV too narrow. We have tested no fluoride, whose gap may be several eV too narrow.", "r²SCAN+U can choose the wrong magnetic order, or give one to a crystal that really has none."], "caution": "The crystal's structure or ground state is in some doubt; see the notes after the results.", "values": {"mean_charges_e": {"Li": 0.91, "Co": 1.54, "F": -0.86}, "charges_of_unlike_sites_e": {"F1": -0.91, "F2": -0.81, "F3": -0.9, "F4": -0.83}, "mean_basin_volumes_Å3": {"Li": 2.8, "Co": 9.0, "F": 12.7}}, "structure": {"cell": {"a": 2.82, "b": 9.385, "c": 14.564}, "sites": [["Li", "8f", 0, 0.104, 0.124], ["Li", "8f", 0, 0.3633, 0.041], ["Co", "4c", 0, 0.8547, 0.25], ["F", "4a", 0, 0, 0], ["F", "4c", 0, 0.1986, 0.25], ["F", "8f", 0, 0.2731, 0.5818], ["F", "8f", 0, 0.4546, 0.1642]], "relaxed_in": "r²SCAN+U (U = 2.3 eV on Co)", "starting_structure": "a calculated one from the Alexandria database"}, "ground_state": {"method": "r²SCAN+U", "program": "our DFT code", "energy_above_hull_meV_per_atom": 37, "magnetic_order": "ferromagnetic", "kind_of_order_is_decided_in_this_method": false}, "notes_on_the_results": {"notes": ["The remaining notes are on the crystal's structure and ground state.", "The magnetic order is undecided, since the lowest states are too close to rank with confidence."]}, "run_times": {"this_property": ["Our DFT code, r²SCAN+U single point with Bader charges (22 atoms, 216 k-points, spin-polarised): 22 s on 16 vCPUs (Intel Xeon)."]}}